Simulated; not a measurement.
{"formula": "RaNpO3", "space_group": "Imma", "property": "Bader charges", "method": {"name": "r²SCAN+U (U = 1 eV on Np), with Bader's analysis of the density", "program": "our DFT code", "known_error": "In our tests on over 100 crystals, our DFT code's and VASP's mean charges of an element differed by 0.01 e in the median, and by about 0.3 e at most, in perchlorates, where our DFT code's match a calculation with all the electrons."}, "notes": ["A Bader charge is not an oxidation state: in a salt it's usually smaller, and in an alloy it also counts how the atoms share the space.", "Our own script averages the atoms' charges, and gives any maximum of the density on a bond between two like atoms of a non-metal or metalloid to those atoms.", "The values leave out spin–orbit coupling.", "The remaining notes are on the crystal's structure and ground state.", "Nearly all the compounds of Ra from which the hull is built are copies of like elements' compounds, so a missing competing phase is likelier than usual.", "The ground state's moments on neptunium are the spins alone, without the orbital moments that spin–orbit coupling brings. The real moments on neptunium, and their order, may be quite different, or they may vanish.", "With spin–orbit coupling a gap in r²SCAN+U is usually too narrow, so it needn't be nearer the real one than the gap without.", "r²SCAN+U can choose the wrong magnetic order, or give one to a crystal that really has none."], "structure": {"cell": {"a": 6.295, "b": 8.879, "c": 6.335}, "sites": [["Ra", "4e", 0, 0.25, 0.4961], ["Np", "4a", 0, 0, 0], ["O", "4e", 0, 0.25, 0.9414], ["O", "8g", 0.25, 0.0315, 0.25]], "relaxed_in": "r²SCAN+U (U = 1 eV on Np)", "starting_structure": "a guess, made by putting other elements into another crystal's structure, with its cell estimated from like compounds, by learned potentials and a fit to DFT's volumes"}, "values": {"mean_charges_e": {"Ra": 1.61, "Np": 2.46, "O": -1.36}, "mean_basin_volumes_Å3": {"Ra": 27.3, "Np": 16.2, "O": 15.0}}, "ground_state": {"method": "r²SCAN+U", "program": "our DFT code", "energy_above_hull_meV_per_atom": 0, "magnetic_order": "antiferromagnetic"}, "notes_on_the_results": {"notes": ["The remaining notes are on the crystal's structure and ground state.", "The crystal's relaxation began in space group Pnma with 20 atoms in the primitive cell, and ended within 0.03 Å of the higher symmetry of space group Imma."]}, "run_times": {"this_property": ["Our DFT code, r²SCAN+U single point with Bader charges (20 atoms, 120 k-points, spin-polarised): 2.0 min on 16 vCPUs (Intel Xeon)."]}}